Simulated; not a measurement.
{"formula": "GaH2(BH4)", "space_group": "C2/c", "property": "relaxed structure and formation energy", "method": {"name": "r²SCAN+rVV10", "program": "dft", "known_error": "On molecular and organic crystals with hydrogen in our tests, none with a Hubbard U, it put 14 formation energies 0.1 eV per atom below their measured enthalpies, and made volumes 5% too small, on average. Its competing phases and elements may have used any of our builds. Put on one zero, their energies agreed within 0.13 meV per atom in nine of ten, but about one magnetic run in fifty ended in another state."}, "notes": ["A learned potential took the relaxation's first steps, and DFT finished it. No distortion of lower symmetry was looked for, except any that an order of spins or orbitals brings, so the crystal may be unstable against one.", "The hull is built from a list of measured and predicted phases of these elements, in the same method. Most of those were relaxed by a learned potential and then loosely by DFT, which in a few left the potential's cell as it was.", "The formation energy leaves out zero-point energy, which matters with so much hydrogen.", "A label such as Ga1 counts that element's sites, in the structure's order.", "The formation energy is relative to α-Ga, α-rhombohedral B and H₂ molecules.", "Our list of phases has no other structure of this formula, so none was compared.", "The gap in r²SCAN+rVV10 is typically 20 to 30% too narrow, by our tests."], "structure": {"cell": {"a": 13.417, "b": 8.726, "c": 9.787, "beta": 125.21}, "sites": [["Ga", "4e", 0, 0.189, 0.25], ["Ga", "8f", 0.1909, 0.384, 0.7859], ["B", "4e", 0, 0.6695, 0.25], ["B", "8f", 0.1524, 0.0667, 0.513], ["H", "8f", 0.0141, 0.2524, 0.6602], ["H", "8f", 0.0762, 0.0121, 0.3715], ["H", "8f", 0.0806, 0.2523, 0.1992], ["H", "8f", 0.0838, 0.4204, 0.8467], ["H", "8f", 0.1273, 0.0136, 0.6034], ["H", "8f", 0.1418, 0.477, 0.6268], ["H", "8f", 0.1596, 0.2048, 0.5223], ["H", "8f", 0.2401, 0.2636, 0.1288], ["H", "8f", 0.2494, 0.0243, 0.536]], "relaxed_in": "r²SCAN+rVV10", "before_relaxation": {"source": "a calculated one from the Materials Project", "space_group": "C2/c", "cell": {"a": 13.773, "b": 9.14, "c": 10.198, "beta": 126.61}, "sites": [["Ga", "4e", 0, 0.1783, 0.25], ["Ga", "8f", 0.1898, 0.3903, 0.7897], ["B", "4e", 0, 0.6631, 0.25], ["B", "8f", 0.1523, 0.0635, 0.5121], ["H", "8f", 0.0115, 0.2631, 0.6618], ["H", "8f", 0.0759, 0.0116, 0.3731], ["H", "8f", 0.0805, 0.2376, 0.2051], ["H", "8f", 0.084, 0.4231, 0.8438], ["H", "8f", 0.1284, 0.0116, 0.5983], ["H", "8f", 0.1403, 0.4796, 0.6351], ["H", "8f", 0.1596, 0.1953, 0.522], ["H", "8f", 0.2436, 0.2526, 0.1294], ["H", "8f", 0.2482, 0.0226, 0.5367]]}}, "values": {"formation_energy_eV_per_atom": 0.024, "energy_above_hull_meV_per_atom": 63, "cohesive_energy_eV_per_atom": 2.89, "band_gap_eV": 5.3, "gap_is_direct": false, "least_direct_gap_eV": 5.5, "density_g_per_cm3": 1.84, "volume_Å3_per_atom": 9.75, "magnetic_order": "none", "dimensions_of_bonding": 1, "is_polar": false, "nearest_neighbours_Å": {"B–H": 1.21, "Ga–H": 1.52}, "neighbours": {"Ga1 and Ga2": "4 H (2 at 1.52 to 1.53 and 2 at 1.85 to 1.89 Å) [GaH₄, with angles of 66 to 141°]", "B1 and B2": "4 H at 1.21 to 1.25 Å", "H1, H5 and H7": "1 B at 1.21 Å", "H2, H4 and H9": "1 B at 1.24 to 1.25 Å and 1 Ga at 1.85 to 1.89 Å", "H3, H6 and H8": "1 Ga at 1.52 to 1.53 Å"}, "lowest_mixture_of_other_formulas": [{"formula": "H2", "space_group": "I4/mmm", "share_of_atoms": 0.625, "formation_energy_eV_per_atom": -0.004, "structure_is_from": "the Materials Project"}, {"formula": "Ga2B12H12", "space_group": "Fm-3", "share_of_atoms": 0.271, "formation_energy_eV_per_atom": -0.133, "structure_is_by_analogy": true}, {"formula": "Ga", "share_of_atoms": 0.104}], "energy_above_that_mixture_meV_per_atom": 63}, "notes_on_the_results": {"notes": ["Through its 4 H, each Ga shares corners with 2 B. Through its 4 H, each B shares corners with 2 Ga.", "The strongest bonds, judged by their lengths, form chains, and the shortest contact between those is H–H at 2.54 Å. Between atoms other than H it is Ga–B at 3.67 Å.", "The relaxed crystal is itself among the listed phases, one from the Materials Project, and the Materials Project or the COD lists a sample in its space group.", "No moments survive from a start with parallel spins.", "The band gap is indirect, from a point near k = (0.15, 0, 0.4) to Γ. The least direct gap lies at Γ. Here k is in the reciprocal axes of the conventional cell."]}, "run_times": {"relaxation_and_ground_state": ["The learned potential PET-MAD, first guess at the structure, which DFT may not use (48 atoms): 14 s on 4 vCPUs (AMD EPYC).", "r²SCAN+rVV10 single point (48 atoms, 18 k-points, spin-polarised): 9 s on 16 vCPUs (AMD EPYC).", "r²SCAN+rVV10 relaxation, 2 runs (48 atoms): 14 s (84 k-points, 2 steps) and 15 s (18 k-points, 10 steps) on 16 vCPUs (AMD EPYC).", "r²SCAN+rVV10 single point with band energies, 3 runs (48 atoms, 24 k-points): from 11 s (bands at 30 k-points) to 14 s (bands at 73 k-points) on 16 vCPUs (AMD EPYC), summing to 37 s.", "Together these used 21 vCPU-minutes."]}}